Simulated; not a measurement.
{"formula": "Li2ThAs2", "space_group": "P-3m1", "property": "effective masses", "method": {"name": "r²SCAN without spin–orbit coupling or phonons, as the bare bands' conductivity masses, averaged over each edge's carriers at 300 K", "program": "The DFT code and BoltzTraP2 26.3.1", "known_error": "We have no test on the bands of thorium, whose masses depend strongly on the functional."}, "notes": ["A carrier's mass is the harmonic mean over directions.", "The distance to the next band is the least at one k-point, among the states within 0.1 eV of the edge.", "Spin–orbit coupling splits a degenerate valence top, and can make the holes' density-of-states mass lighter.", "In reality an actinide's 5f bands are much changed by spin–orbit coupling and by correlation, which are left out, so the figures for any edge that is made of them are only a rough guide.", "The remaining notes are on the crystal's structure and ground state.", "The gap in r²SCAN is typically 20 to 30% too narrow, by our tests.", "With spin–orbit coupling a gap in r²SCAN is usually too narrow, so it needn't be nearer the real one than the gap without."], "structure": {"cell": {"a": 4.306, "c": 6.973}, "sites": [["Li", "2d", "1/3", "2/3", 0.38], ["Th", "1a", 0, 0, 0], ["As", "2d", "1/3", "2/3", 0.762]], "relaxed_in": "r²SCAN", "starting_structure": "a calculated one from the Open Quantum Materials Database"}, "values": {"electron_mass_mₑ": 0.72, "electron_masses_by_direction_mₑ": {"in the ab plane": 0.62, "along c": 1.0}, "electron_density_of_states_mass_mₑ": 2.1, "effective_density_of_conduction_states_at_300_K_per_cm3": 7.8e+19, "conduction_bottom_at": "L", "distance_to_the_next_conduction_band_eV": 0.93, "hole_mass_mₑ": 0.72, "hole_masses_by_direction_mₑ": {"in the ab plane": 0.62, "along c": 1.1}, "hole_density_of_states_mass_mₑ": 1.8, "effective_density_of_valence_states_at_300_K_per_cm3": 6.2e+19, "valence_top_at": "Γ", "distance_to_the_next_valence_band_eV": 0.0}, "ground_state": {"method": "r²SCAN", "program": "dft", "energy_above_hull_meV_per_atom": 0, "magnetic_order": "none"}, "notes_on_the_results": {"notes": ["Two bands meet at the valence top, to within 5 meV."]}, "run_times": {"this_property": ["r²SCAN single point with band energies, 7 runs (5 atoms, 108 k-points): from 5 s (bands at 69 k-points) to 21 s (bands at 320 k-points) on 4 vCPUs, summing to 95 s.", "BoltzTraP2, band interpolation and Boltzmann transport (5 atoms, 4 bands, 635 irreducible k-points): 42 s on 4 vCPUs (Intel Xeon).", "Together these used 9.1 vCPU-minutes."]}}